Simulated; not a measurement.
{"formula": "FeTi2O2(PO4)2", "space_group": "P2_1/c", "property": "surface energy and band edges", "of": {"face": "(1 0 0)", "termination": "half a plane of Fe, with O at 0.38 Å beneath it as cut"}, "method": {"name": "r²SCAN+U (U = 2.5 eV on Fe and 1.4 eV on Ti) on a slab, with HSE06 for the band edges that are marked so", "program": "dft", "known_error": "Magnets with a gap are untested, and on ten faces of other crystals ionisation energies were on average 0.8 eV too low in r²SCAN and 0.4 eV off in HSE06, and up to 1.7 and 1.1 too low. No slab in those tests had a U."}, "notes": ["The slab was started in the crystal's magnetic order, and no other was tried at the face.", "The moments are sizes, for each element's outermost atoms, however deep those lie. Each is within a sphere whose radius is about 0.4 of its atom's shortest bond, so a change in that bond at the face changes the value by that alone.", "The cut leaves half of one plane on each side, and a face that ends in a whole plane can have very different values.", "The cut breaks 11.0 Fe–O (2.09 to 2.14 Å) and 7.4 Ti–O (2.12 Å) bonds per nm², for the two new faces together.", "The slab is bare and stoichiometric. A learned potential (PET-OMat) chose its cut and starting positions, from which r²SCAN+U relaxed it, with its middle held. A reconstruction may have been missed.", "The remaining notes are on the crystal's structure and ground state.", "In our tests on oxides, the gap in r²SCAN with a U missed measured ones by 0.5 eV on average, and was about as often too wide as too narrow.", "r²SCAN+U can choose the wrong magnetic order, or give one to a crystal that really has none."], "caution": "Some of these results are doubtful; see the notes after them.", "structure": {"cell": {"a": 7.379, "b": 7.393, "c": 7.354, "beta": 119.22}, "sites": [["Fe", "2a", 0, 0, 0], ["Ti", "4e", 0.2668, 0.2239, 0.7911], ["P", "4e", 0.2475, 0.623, 0.9981], ["O", "4e", 0.0583, 0.7495, 0.9068], ["O", "4e", 0.2277, 0.0036, 0.3226], ["O", "4e", 0.2348, 0.1629, 1.0031], ["O", "4e", 0.2562, 0.5106, 0.1769], ["O", "4e", 0.441, 0.7409, 0.0778]], "relaxed_in": "r²SCAN+U (U = 2.5 eV on Fe and 1.4 eV on Ti)", "starting_structure": "a calculated one from the Materials Project", "slab": {"atoms": 90, "thickness_A": 19.3, "surface_cell": {"a": 7.39, "b": 7.35, "gamma": 90.0}}}, "values": {"surface_energy_J_per_m2": 0.99, "ionisation_energy_eV": 6.55, "electron_affinity_eV": 4.56, "ionisation_energy_hse06_eV": 6.85, "electron_affinity_hse06_eV": 4.22, "gap_at_face_eV": 1.99, "tensile_surface_stress_averaged_over_directions_N_per_m": 0.9, "outer_atoms_move_out_from_slab_middle_A": {"Fe": -0.83}, "moment_within_spheres_of_topmost_atoms_μB": {"Fe": 3.21}, "their_moment_within_spheres_in_the_crystal_μB": {"Fe": 3.49}}, "ground_state": {"method": "r²SCAN+U", "program": "dft", "energy_above_hull_meV_per_atom": 0, "magnetic_order": "ferromagnetic", "kind_of_order_is_decided_in_this_method": false}, "notes_on_the_results": {"notes": ["Relaxing moves Fe atoms by up to 1.1 Å, so the values are of a face that has rearranged, and may no longer end as it was cut.", "In HSE06 the crystal and the slab may have their open shells in different states, so its band edges are less sure.", "In the slab's middle, the orbitals that have a U started from the crystal's own filling. Near its faces they went on from a thinner slab's, which had started from that too. The free atoms were slightly shaken. Some or all of the outer Fe ions ended in another filling than the crystal's. The outer ions' other fillings weren't searched, and one may lie lower.", "The remaining notes are on the crystal's structure and ground state.", "The magnetic order is undecided, since the lowest states are too close to rank with confidence."]}, "run_times": {"this_property": ["The learned potential PET-OMat, first guess at the structure, which DFT may not use (30 atoms): 12 s on 4 vCPUs (AMD EPYC).", "The learned potential PET-OMat, screening and relaxations of candidate slabs, 4 runs: from 2.8 min (at most 96 atoms, 1 face) to 10 min (at most 96 atoms, 10 faces) on 16 vCPUs, summing to 22 min.", "r²SCAN+U relaxation in a fixed cell, 7 runs (spin-polarised): from 66 s (30 atoms, 36 k-points, 6 steps) to 6.2 min (60 atoms, 9 k-points, cell with vacuum, 9 steps) on 16 vCPUs (AMD EPYC), summing to 21 min.", "r²SCAN+U single point, 8 runs (spin-polarised): from 13 s (30 atoms, 36 k-points) to 1.7 min (90 atoms, 9 k-points, cell with vacuum) on 16 vCPUs (AMD EPYC), summing to 5.7 min.", "r²SCAN+U single point with band energies, 2 runs (spin-polarised): 11 s (30 atoms, 3×3×3 k-mesh, bands at 1 k-point) and 3.5 min (90 atoms, 9 k-points, bands at 20 k-points, cell with vacuum) on 16 vCPUs (AMD EPYC).", "HSE06 single point with band energies (30 atoms, 3×3×3 k-mesh, bands at 2 k-points, spin-polarised): 1.7 min on 16 vCPUs (AMD EPYC).", "HSE06 single point (60 atoms, 4 k-points, spin-polarised, cell with vacuum): 75 min on 16 vCPUs (AMD EPYC).", "Together these used 34 vCPU-hours.", "These runs were for 3 cuts of its faces together."]}}